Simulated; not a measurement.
{"formula": "BiB2O4F", "space_group": "P3_2", "property": "point defect", "of": {"defect": "Pb on Bi's site"}, "method": {"name": "r²SCAN supercell at one k-point, searched from several starting structures in PBEsol, relaxed in VASP, given its energies by single points in our DFT code, corrected for its size, and set against HSE06's band edges", "program": "VASP 6.6.1 for the supercells' structures, with our DFT code for their energies, our DFT code for the band edges and the permittivity, and pydefect 0.10.1 for the correction", "known_error": "Twenty-four acceptors' levels were 0.26 eV from measured ones on average, and mostly too deep, and localised holes were up to 0.8 eV too deep; formation energies were 0.5 eV off for Schottky and Frenkel pairs, nearly all in halides, and a like calculation of neutral oxygen vacancies was 0.8 eV off. All those tests but the oxygen vacancies' had VASP's energies for the supercells, and not our DFT code's. The cells weren't relaxed again in our DFT code, which would usually change the energies only slightly."}, "notes": ["Charges from +1 to −1 were calculated, in a supercell of 72 atoms whose images lie 9.3 Å apart. There, at one mean-value k-point, away from Γ, VASP relaxed nine defect structures with PBEsol, and then, with r²SCAN, the best at each charge that the defect held. A relaxation stops, often at its first step in the second functional, once it is predicted to gain under 4 meV more in the first or 8 meV in the second, and that gain is counted. One that runs out of steps may have up to 50 meV left. The size correction (after Kumagai and Oba) uses a static permittivity of 12.3 to 14.9 by axis.", "Spin–orbit coupling is left out, and could move a level in the 6p shell of Pb by half an eV or more, though hardly one in its 6s shell.", "The remaining notes are on the crystal's structure and ground state.", "With spin–orbit coupling a gap in r²SCAN is usually too narrow, so it needn't be nearer the real one than the gap without."], "caution": "Some of these results are doubtful; see the notes after them.", "values": {"host_band_gap_eV": 5.95, "stable_charges": [1, 0, -1], "transition_levels": [{"charges": "+1/0", "above_valence_band_eV": 1.31, "below_conduction_band_eV": 4.64}, {"charges": "0/-1", "above_valence_band_eV": 1.51, "below_conduction_band_eV": 4.44, "kind": "hole localised at the defect"}], "formation_energy_with_fermi_level_at_valence_band_top_eV": {"+1": 0.2, "0": 1.51, "-1": 3.02}, "formation_energy_with_fermi_level_in_mid_gap_eV": 0.04, "growth_for_these_energies": {"favours_the_defect": "most", "chemical_potentials_from_elements_at_0_K_eV": {"Pb": -1.87, "Bi": -1.89}, "in_equilibrium_with": ["O₂ gas at 1000 K and 1 bar", "solid Pb₃B₆O₁₁F₂ (structure by analogy)", "solid PbB₂O₃F₂ from our own calculations"]}, "unpaired_electrons": {"+1": 0, "0": 1, "-1": 0}}, "structure": {"cell": {"a": 6.722, "c": 6.47}, "sites": [["Bi", "3a", 0.0393, 0.4331, 0], ["B", "3a", 0.017, 0.3965, 0.4506], ["B", "3a", 0.0237, 0.9035, 0.0018], ["O", "3a", 0.0375, 0.0946, 0.886], ["O", "3a", 0.149, 0.5914, 0.3149], ["O", "3a", 0.1529, 0.3528, 0.6007], ["O", "3a", 0.3108, 0.1089, 0.6404], ["F", "3a", 0.5763, 0.1445, 0.9025]], "relaxed_in": "r²SCAN", "starting_structure": "a measured one from the Crystallography Open Database"}, "ground_state": {"method": "r²SCAN", "program": "our DFT code", "energy_above_hull_meV_per_atom": 0, "magnetic_order": "none"}, "notes_on_the_results": {"notes": ["Aligned by the mean electrostatic potential, HSE06's valence-band top lies 0.77 eV below r²SCAN's, and its conduction-band bottom 0.26 eV above r²SCAN's, whose gap is 4.92 eV with the supercell's settings. These values leave out spin–orbit coupling, which narrows the ground state's gap by 0.91 eV. Unless it is said below, a deep level stays put while those edges move, so its depth changes by that edge's shift.", "The formation energies and levels are from single points in our DFT code with r²SCAN, at the same k-point, on the structures that VASP relaxed: the perfect cell's and the defect's at charges of +1, 0 and −1, and also as the trapped hole distorts it. The elements' energies are our DFT code's too, as the chemical potentials are. The structures, the spins, the orbitals that decide which states count and the relaxation that follows a capture are VASP's. So are r²SCAN's own gap and band edges above, and the energy by which the perfect crystal traps a carrier, which therefore compares only roughly with the energies here.", "At the level (0/−1) the hole is localised on a single Pb (one with 5 O neighbours). Its energy is taken from the orbital that it empties, in the distorted cell with that orbital filled, since r²SCAN would spread it out, and moves with the valence-band top from r²SCAN to HSE06. In our tests holes that spread this far over their neighbours came out 0.2 to 0.3 eV too deep in a cell of the usual size.", "At a charge of −1, it has 7 O at 2.39 to 2.89 Å and 1 F at 2.68 Å, where Bi had 7 O at 2.19 to 2.90 Å and 1 F at 2.79 Å. At a charge of +1, it has 1 F at 2.03 Å and 5 O at 2.15 to 2.42 Å, where Bi had 5 O at 2.19 to 2.47 Å, and one F atom has moved 0.9 Å towards the defect's site. At a charge of 0 the defect has the localised hole. 40% of its orbital is on one Pb, with 41% in all on five O nearby. The Pb's 5 bonds to O, of 2.39 to 2.59 Å, shorten by between 0.12 and 0.17 Å. The Pb moves 0.21 Å relative to those neighbours.", "The following capture's numbers are only for information, and aren't settled, since the carrier is loosely trapped, and in GaN such a one's emission came out 0.8 eV too low. At a charge of 0 the defect can capture an electron from the conduction-band bottom, which frees 4.44 eV. The atoms then move, by 4.2 amu^½ Å in mass-weighted distance, and give 1.04 eV to phonons, so the emission peaks at 3.40 eV. Of that relaxation, 0.43 eV is the correction for the cell's size, mostly for the ions' polarisation beyond it. The motion and its forces are only those within the cell. By the forces that set off that motion, the phonons' mean energy is 75 meV, and so the Huang–Rhys factor is 14. That makes the band 0.66 eV wide at half its height in the cold, and 0.69 eV at 300 K. The two states' parabolas cross 2.8 eV up, which is the classical barrier to capture without light. Any error in HSE06's gap passes into these energies.", "By this method a hole also traps itself in the perfect crystal, by 0.90 eV, so no more than the rest of its depth binds it to the defect.", "F₂ and O₂ are taken as no richer than at 1000 K and 1 bar, and all else is at 0 K. With the Fermi level less than 2.93 eV below the conduction-band bottom its energy is below zero, so it would form until it had pushed the Fermi level back.", "The charge 0 is stable by only 0.10 eV, which is within this method's error, so it may not be stable at all. Only the nearest neighbours are listed, so longer bonds may be left out. In such a compound of Bi, HSE06's gap may be too wide as well as too narrow, and the levels' depths err with it. The edges' error also passes into the formation energies of charged states, and of those with a shallow or localised carrier.", "The remaining notes are on the crystal's structure and ground state.", "Without spin–orbit coupling, a wide gap in r²SCAN of an oxide of Bi is typically within about 10% of the measured edge of absorption."]}, "run_times": {"this_property": ["Our DFT code, r²SCAN single point, 6 runs: from 18 s (24 atoms, 4×4×4 k-mesh) to 65 s (72 atoms, 1 k-point, spin-polarised) on 4 vCPUs, summing to 3.8 min.", "Our DFT code, HSE06 single point with band energies (24 atoms, 3×3×3 k-mesh, bands at 4 k-points): 93 s on 16 vCPUs (AMD EPYC).", "Our DFT code, r²SCAN single point with band energies, 2 runs (24 atoms, 96 k-points): 23 s (bands at 4 k-points) and 59 s (bands at 13 k-points) on 4 vCPUs.", "Our DFT code, r²SCAN DFPT Γ-point phonons, permittivity and Born charges with their ground state (24 atoms, 4×4×4 k-mesh, further k-points of its own for the field's response): 48 s on 16 vCPUs (AMD EPYC).", "pydefect, finite-size charge corrections, 18 runs: 2 to 6 s each on 4 vCPUs (AMD EPYC), summing to 53 s.", "Its runs, timed or not, include those on the perfect crystal, and any on an element, but not those behind its hull of competing phases."]}}